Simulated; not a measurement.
{"formula": "CsV2AsO8", "space_group": "P-3", "property": "refractive index and optical absorption", "method": {"name": "r²SCAN by independent particles, moved to HSE06's gap, without excitons, local fields, phonons or spin–orbit coupling", "program": "dft", "known_error": "In our tests on 54 crystals with direct gaps over 1.2 eV, it missed the refractive index measured below the gap by 3% on average, while Abbe numbers were about a quarter too high, and absorption near the edge was often only half the measured."}, "notes": ["The onsets share the error of HSE06's gap. In our tests on 35 oxides of early transition metals to which it gave over 4 eV, HSE06's gap was always wider than the measured one, mostly an edge of absorption, by 1.0 eV on average.", "Coordinates of k are in the reciprocal axes of the conventional cell.", "The remaining notes are on the crystal's structure and ground state.", "In a chromate or an alkali metal's vanadate, the gap in r²SCAN can be too wide, as four were by 15 to 23% in our tests."], "values": {"refractive_index_at_long_wavelengths": 1.89, "electronic_permittivity": 3.57, "refractive_index_at_589_nm": 1.94, "refractive_index_at_589_nm_by_polarisation": {"across c": 1.91, "along c": 1.98}, "birefringence_at_long_wavelengths": 0.068, "birefringence_at_589_nm": 0.07, "abbe_number": 25, "onset_of_direct_absorption_at_1_per_μm_eV": 4.31, "onset_above_band_gap_eV": 0.08, "onset_of_direct_absorption_at_10_per_μm_eV": 4.34, "direct_absorption_at_589_nm_per_μm": 0, "efficiency_of_an_ideal_solar_cell_0.5_μm_thick_by_direct_absorption_percent": 0.0}, "structure": {"cell": {"a": 5.145, "c": 8.441}, "sites": [["Cs", "1a", 0, 0, 0], ["V", "2d", "1/3", "2/3", 0.3146], ["As", "1b", 0, 0, 0.5], ["O", "2d", "1/3", "2/3", 0.1232], ["O", "6g", 0.0541, 0.3088, 0.3733]], "relaxed_in": "r²SCAN", "starting_structure": "a calculated one, made by putting other elements into a structure from the Materials Project or the Crystallography Open Database and relaxing it with the learned potential PET-OMat"}, "ground_state": {"method": "r²SCAN", "program": "dft", "energy_above_hull_meV_per_atom": 14, "magnetic_order": "none"}, "notes_on_the_results": {"notes": ["Every transition is moved up by 1.19 eV, which makes the least direct gap 4.31 eV, as in HSE06. The band gap in HSE06 is 4.23 eV, and without phonons nothing is absorbed between the two.", "The transition across r²SCAN's least direct gap, at a point near k = (0.63, −0.25, 0.2), is weak: its Kane energy 2|p|²/m is 0.16 eV, as a mean over polarisations (0.23 across c and 0.00 along c). The first transition at that point whose mean Kane energy is 1 eV or more lies 3.00 eV higher. But absorption is strong just above that gap, so the transition across the least direct gap doesn't describe the edge.", "Some polarisation reaches 1 per μm at 4.31 eV, and at 4.54 eV all of them do, a spread of 0.24 eV. By axis, it is first reached at 4.31 eV across c and 4.54 eV along c.", "Up to 11 eV, the mean ε₂, smoothed by 0.1 eV, has 8 peaks, of which the lowest in energy and the most prominent are 0.66 at 4.4 eV, 5.3 at 7.1 eV, 4.1 at 9.0 eV and 3.6 at 10.0 eV."]}, "run_times": {"this_property": ["HSE06 single point with band energies (12 atoms, 36 k-points, bands at 6 k-points): 19 s on 16 vCPUs (Intel Xeon).", "r²SCAN single point with independent-particle optics (12 atoms, 150 k-points, 75-point k-mesh for the optics, 100 bands, k·p interpolation between the k-points): 53 s on 4 vCPUs (Intel Xeon).", "r²SCAN single point with independent-particle optics (12 atoms, 150 k-points, 1 k-point for the optics, 31 empty bands): 11 s on 4 vCPUs (AMD EPYC).", "Together these used 9.3 vCPU-minutes."]}}